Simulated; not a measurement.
{"formula": "Tl4AsI7", "space_group": "C2/m", "property": "relaxed structure and formation energy", "method": {"name": "r²SCAN+rVV10", "program": "our DFT code"}, "notes": ["A learned potential took the relaxation's first steps, and DFT finished it. No distortion of lower symmetry was looked for, except any that an order of spins or orbitals brings, so the crystal may be unstable against one.", "The values with spin–orbit coupling rest on a further run, with no atom moved. All the others leave it out. In our tests on six compounds, our DFT code and VASP differed by 0.01 eV per atom on average in the coupling's effect on the formation energy.", "The hull is built from a list of measured and predicted phases of these elements, in the same method. Most of those were relaxed by a learned potential and then loosely by DFT, which in a few left the potential's cell as it was.", "Without spin–orbit coupling, which lowers free atoms of Tl, Pb, Bi and Po, the cohesive energy is too high.", "A label such as Tl1 counts that element's sites, in the structure's order.", "The formation energy is relative to hcp Tl, grey As and solid I₂.", "Our list of phases has no other structure of this formula, so none was compared.", "Its two gaps alone don't show whether spin–orbit coupling has inverted the bands."], "caution": "Some of these results are doubtful; see the notes after them.", "values": {"formation_energy_eV_per_atom": -0.483, "energy_above_hull_meV_per_atom": 72, "cohesive_energy_eV_per_atom": 2.37, "band_gap_eV": 0.31, "gap_is_direct": false, "least_direct_gap_eV": 0.4, "density_g_per_cm3": 6.08, "volume_Å3_per_atom": 40.51, "magnetic_order": "none", "formation_energy_with_spin_orbit_eV_per_atom": -0.422, "band_gap_with_spin_orbit_eV": 0.24, "least_direct_gap_with_spin_orbit_eV": 0.33, "dimensions_of_bonding": 3, "is_polar": false, "nearest_neighbours_Å": {"As–I": 2.83, "Tl–I": 3.35}, "neighbours": {"Tl1": "8 I at 3.43 to 4.06 Å [1 more I at 4.48 Å]", "Tl2": "6 I at 3.35 to 3.68 Å [2 more I at 4.04 Å]", "As": "6 I (2 at 2.83 and 4 at 2.84 Å) [AsI₆ octahedron]", "I1": "2 As at 2.83 Å (180° apart) and 4 Tl (2 at 3.56 and 2 at 3.71 Å)", "I2": "1 As at 2.84 Å and 4 Tl (2 at 3.53 and 2 at 3.72 Å)", "I3": "1 As at 2.84 Å and 5 Tl (1 at 3.62, 2 at 4.04 and 2 at 4.06 Å)", "I4": "5 Tl at 3.35 to 3.68 Å"}, "lowest_mixture_of_other_formulas": [{"formula": "Tl3AsI6", "space_group": "P2_1/c", "share_of_atoms": 0.833, "formation_energy_eV_per_atom": -0.521, "structure_is_by_analogy": true}, {"formula": "TlI", "space_group": "Cmcm", "share_of_atoms": 0.167, "formation_energy_eV_per_atom": -0.724, "structure_is_from": "the Materials Project"}], "energy_above_that_mixture_meV_per_atom": 72}, "structure": {"cell": {"a": 16.745, "b": 5.655, "c": 11.714, "beta": 118.77}, "sites": [["Tl", "4i", 0.2826, 0, 0.6897], ["Tl", "4i", 0.4268, 0, 0.239], ["As", "2a", 0, 0, 0], ["I", "2b", 0, 0.5, 0], ["I", "4i", 0.0625, 0, 0.2727], ["I", "4i", 0.1814, 0, 1.0409], ["I", "4i", 0.3533, 0, 0.459]], "relaxed_in": "r²SCAN+rVV10", "before_relaxation": {"source": "a calculated one from the Alexandria database", "space_group": "C2/m", "cell": {"a": 17.227, "b": 5.7, "c": 11.833, "beta": 104.56}, "sites": [["Tl", "4i", 0.2506, 0, 0.6782], ["Tl", "4i", 0.4845, 0, 0.2885], ["As", "2a", 0, 0, 0], ["I", "2b", 0, 0.5, 0], ["I", "4i", 0.1198, 0, 0.2202], ["I", "4i", 0.1205, 0, 0.8671], ["I", "4i", 0.3512, 0, 0.4609]]}}, "notes_on_the_results": {"notes": ["With a gap as narrow as this crystal's, r²SCAN+rVV10 can put the wrong valley lowest, as it does in Ge.", "The crystal's relaxation moved far from the starting structure.", "Through its 8 I, Tl1 shares faces with 3 Tl and 2 As, edges with 4 Tl, and corners with 7 Tl. Through its 6 I, Tl2 shares a face with 1 Tl, edges with 3 Tl and 2 As, and corners with 9 Tl (Tl–I–Tl 103 to 180°) and 1 As. Through its 6 I, As shares faces with 4 Tl, edges with 4 Tl, and corners with 2 Tl and 2 As (As–I–As 180°).", "No moments survive from a start with parallel spins.", "The band gap is indirect, from a point near k = (0.67, 0.38, −0.28) to the zone-boundary point k = (0.5, 0.5, 0). At their nearest, the two edges' k-points lie 0.20 Å⁻¹ apart. The least direct gap lies at the zone-boundary point k = (0.5, 0.5, 0). Here k is in the reciprocal axes of the conventional cell.", "In r²SCAN+rVV10, a gap as narrow as this crystal's is often half the real one, or less."], "on_the_method": {"known_error": "On compounds with a large volume per atom in our tests, it missed measured formation enthalpies by 0.06 eV per atom and volumes by 1.7% on average. Its competing phases and elements may have used any of our builds. Put on one zero, their energies agreed within 0.13 meV per atom in nine of ten, but about one magnetic run in fifty ended in another state."}}, "run_times": {"relaxation_and_ground_state": ["The learned potential PET-MAD, first guess at the structure, which DFT may not use (12 atoms): 10 s on 4 vCPUs (AMD EPYC).", "Our DFT code, r²SCAN+rVV10 single point, 2 runs (12 atoms): 20 s (30 k-points) and 46 s (25 k-points, spin-polarised) on 4 vCPUs (Intel Xeon).", "Our DFT code, r²SCAN+rVV10 relaxation, 3 runs (12 atoms): from 17 s (45 k-points, 4 steps) to 31 s (25 k-points, 16 steps) on 16 vCPUs (Intel Xeon), summing to 73 s.", "Our DFT code, r²SCAN+rVV10 single point with band energies, 3 runs (12 atoms, 54 k-points): from 15 s (bands at 30 k-points) to 47 s (bands at 55 k-points) on 16 vCPUs (Intel Xeon), summing to 81 s.", "Our DFT code, r²SCAN+rVV10+SOC single point with band energies, 2 runs (12 atoms, 30 k-points): 21 s (bands at 11 k-points) and 26 s (with a search for the band edges over many further k-points) on 16 vCPUs (Intel Xeon).", "Together these used 59 vCPU-minutes."]}}